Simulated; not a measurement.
{"formula": "C10H6AgNO2", "space_group": "C2/c", "property": "Bader charges", "method": {"name": "r²SCAN+rVV10, with Bader's analysis of the density", "program": "our DFT code", "known_error": "In our tests on over 100 crystals, our DFT code's and VASP's mean charges of an element differed by 0.01 e in the median, and by about 0.3 e at most, in perchlorates, where our DFT code's match a calculation with all the electrons."}, "notes": ["Sites are numbered by element in the order of the structure's list, and are given only where an element's atoms differ by 0.05 e or more.", "A Bader charge is not an oxidation state: in a salt it's usually smaller, and in an alloy it also counts how the atoms share the space.", "Our own script averages the atoms' charges, and gives any maximum of the density on a bond between two like atoms of a non-metal or metalloid to those atoms.", "The remaining notes are on the crystal's structure and ground state.", "r²SCAN+rVV10 puts Cu's and Ag's filled d levels too high, so such a compound's gap is typically 0.6 to 1.1 eV too narrow, and can close."], "values": {"mean_charges_e": {"Ag": 0.64, "C": 0.26, "O": -1.23, "N": -1.29, "H": 0.08}, "charges_of_unlike_sites_e": {"C1": 0.58, "C2": -0.03, "C3": -0.03, "C4": 1.71, "C5": 0.5, "C6": 0.0, "C7": -0.01, "C8": -0.03, "C9": -0.03, "C10": -0.04, "H1": 0.11, "H2": 0.05, "H3": 0.07, "H4": 0.1, "H5": 0.08, "H6": 0.09}, "mean_basin_volumes_Å3": {"Ag": 19.5, "C": 9.7, "O": 14.7, "N": 13.1, "H": 6.2}}, "structure": {"cell": {"a": 12.835, "b": 14.224, "c": 9.108, "beta": 106.2}, "sites": [["Ag", "8f", 0.0201, 0.0875, 0.4413], ["C", "8f", 0.0336, 0.3, 0.5381], ["C", "8f", 0.0609, 0.3946, 0.5722], ["C", "8f", 0.1296, 0.4382, 0.5028], ["C", "8f", 0.141, 0.0792, 0.8514], ["C", "8f", 0.1414, 0.2904, 0.3741], ["C", "8f", 0.1721, 0.3867, 0.4009], ["C", "8f", 0.1853, 0.2376, 0.2743], ["C", "8f", 0.2151, 0.1253, 0.7714], ["C", "8f", 0.245, 0.221, 0.7965], ["C", "8f", 0.244, 0.4271, 0.3271], ["O", "8f", 0.1063, 0.1291, 0.942], ["O", "8f", 0.1214, 0.007, 0.324], ["N", "8f", 0.0714, 0.2491, 0.4429], ["H", "8f", 0.0219, 0.2639, 0.9101], ["H", "8f", 0.0271, 0.4322, 0.6516], ["H", "8f", 0.1523, 0.5112, 0.5257], ["H", "8f", 0.1633, 0.1639, 0.256], ["H", "8f", 0.2118, 0.2617, 0.8734], ["H", "8f", 0.2331, -0.0005, 0.6533]], "relaxed_in": "r²SCAN+rVV10", "starting_structure": "a measured one from the Crystallography Open Database"}, "ground_state": {"method": "r²SCAN+rVV10", "program": "our DFT code", "energy_above_hull_meV_per_atom": 230, "magnetic_order": "none"}, "notes_on_the_results": {"notes": ["The remaining notes are on the crystal's structure and ground state.", "Its volume ends 6% smaller than in the measured structure from which it began. The calculation leaves out thermal and zero-point expansion."]}, "run_times": {"this_property": ["Our DFT code, r²SCAN+rVV10 single point with Bader charges (80 atoms, 60 k-points): 67 s on 16 vCPUs (AMD EPYC)."]}}